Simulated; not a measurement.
{"material": "amorphous Al₂O₃", "defect": "interstitial Li", "method": "These results are calculated by density functional theory, in the hybrid HSE06 unless a key names another functional. The film is modelled by 6 periodic cells, with no surface, which were chosen from 8 for a low energy and a wide gap. First the learned potential PET-MAD-S 1.6 quenched them from the melt at about 60 K/ps, with springs to keep hot anions from pairing. r²SCAN then aged each by keeping whichever of over 100 local disturbances lowered it, and r²SCAN+rVV10 relaxed it to zero stress. Plain r²SCAN then relaxed its atoms once more. Each site is a random hollow of a cell. The film only relaxes about the defect, and isn't melted or annealed with it, so an impurity that was there during growth may be bonded otherwise. The search can move the defect by a bond or more, and to another place at each charge. Our plane-wave PAW DFT code relaxed each charge at fixed volume and spin, first in r²SCAN (500 eV) from distorted starts and from the neighbouring charges' structures, and then in HSE06 (450 eV) from the best of those, at the k-point (¼, ¼, ¼), with Γ too for the band edges. Spin–orbit coupling and zero-point motion are left out. Charged cells have Kumagai and Oba's correction, and vertical levels that of Gake et al., both in our own code, with the film's dielectric constants from perturbation theory in r²SCAN, at Γ in one to three of its cells.", "known_error": "In our tests, mostly on vacancies, H and main-group guests in oxides and nitrides, a site's thermodynamic level in HSE06 moved by 0.05 eV in VASP at the same structures (root mean square), by 0.2 in a cell four times as large, and by 0.2 with 60% more starts, which moved a mean of six sites by 0.1. Most hardly moved, and a few by 1 eV or more. Those starts moved HSE06's vertical levels by 0.4 eV, and formation energies in both HSE06 and r²SCAN by 0.2, apart from two sites in Si₃N₄. Where we compared them, HSE06's gaps of such cells lay from about 1.5 eV under measured ones (SiO₂ and AlN) to about 1 over (Nb₂O₅), so whether a level near an edge is in a real film's gap isn't settled.", "check_against_measurements": "In HSE06, eleven vertical levels in amorphous oxides were 0.9 eV from measured absorption, photoemission and detrapping energies (root mean square), which misses our bar of 0.6, though an absorption also has the attraction that these leave out. The error in a change was 1.2 eV, against 2.1 for predicting none. HSE06's thermodynamic levels in two silicate glasses failed against redox potentials in melts: under 80% of pairs were in order, and changes were worse than predicting none. A melt compensates each charge and these cells don't, and the errors follow the defect's charge, by about 1 eV for each unit.", "definitions": "A level is the Fermi level at which two relaxed charges are equal in energy, whatever barrier lies between them. A vertical level keeps the atoms of its first charge, and has no attraction between electron and hole. Each method's edges are its own highest filled and lowest empty levels of the same cell with nothing added. They can be tail states, and they and the film's own traps can lie on the miscoordinated atoms that a fast quench leaves. U is the level at which a charge gains an electron less that at which it loses one. It is given only at sites where every carrier is on or beside the defect, and the spin on the Li changes in both steps with no bond between anions made or broken, so its mean needn't be the difference of the mean levels. A carrier counts as spread if under about half of it lies in a sphere of 15 atoms' volume. So small a cell can't hold a shallow, hydrogen-like state. A state with no unpaired electron is spin-restricted. Each method has its own state of each charge, which is the lowest that it found, except that one with a spread carrier has to be 0.7 eV lower to count, and one with a carrier trapped elsewhere 0.5 eV. Charges that weren't tried can be lower, as the film itself can trap further carriers. A bond is any contact within 0.45 Å of the covalent radii's sum that no third atom bridges at over 80°. Formation energies have the Fermi level at the method's own valence edge, and exchange atoms with bcc Li. They leave out what the glass itself gained, where undoing the defect shows a gain. If the Li held all the change, its formal valence would be the charge.", "charges_tried": ["+1", "0"], "sites": 6, "levels": [{"charges": "+1/0", "above_valence_edge_in_hse06_ev": {"mean": 5.32, "standard_deviation": 0.33, "sites": 6}, "below_conduction_edge_in_hse06_ev": {"mean": 0.14, "standard_deviation": 0.31, "sites": 6}, "above_valence_edge_by_site_in_hse06_ev": [5.65, 4.99, 5.54, 5.21, 5.63, 4.89], "above_valence_edge_where_all_carriers_are_on_or_beside_the_defect_in_hse06_ev": {"mean": 5.26, "standard_deviation": 0.52, "sites": 2}, "above_valence_edge_in_r2scan_ev": {"mean": 4.35, "standard_deviation": 0.29, "sites": 6}, "notes_on_hse06": ["At 4 of the 6 sites a carrier lies mainly on the film's atoms beyond the defect's first neighbours at charge 0, in a trap that the film has anyway or that the defect made.", "At 2 of the 6 sites it lies above the conduction edge, so charge 0 is at best metastable.", "At 1 of the 6 sites the spin changes on the atoms beside the Li, and hardly on the Li itself."]}], "states_in_hse06": [{"charge": "+1", "sites_where_it_is_the_lowest_of_the_charges_tried_somewhere_in_the_gap": 6, "sites_by_unpaired_electrons": {"0": 6}, "bonds_of_the_added_Li": {"O": {"mean_number": 3.7, "mean_length_angstrom": 2.0}}, "formation_energy_in_r2scan_ev": {"mean": -3.77, "standard_deviation": 0.39, "sites": 6}}, {"charge": "0", "sites_by_where_its_carriers_lie": {"some trapped elsewhere in the film": 4, "on or beside the defect": 2}, "sites_where_it_is_the_lowest_of_the_charges_tried_somewhere_in_the_gap": 4, "sites_by_unpaired_electrons": {"1": 6}, "sites_by_element_with_most_spin": {"Al": 6}, "the_guests_spin_and_bonds_are_of": "the 2 of these sites with no carrier elsewhere", "spin_on_the_added_Li_where_the_state_has_unpaired_electrons": {"mean": 0.14, "standard_deviation": 0.03, "sites": 2}, "bonds_of_the_added_Li": {"O": {"mean_number": 3.0, "mean_length_angstrom": 1.99}, "Al": {"mean_number": 0.5, "mean_length_angstrom": 2.84}}, "formation_energy_in_r2scan_ev": {"mean": 0.59, "standard_deviation": 0.36, "sites": 6}}], "film": {"cells": 6, "atoms_in_a_cell": {"Al": 44, "O": 66}, "atoms_of_all_its_cells_by_number_of_bonds_in_r2scan": {"Al": {"4": 123, "5": 122, "6": 19}, "O": {"2": 13, "3": 342, "4": 41}}, "density_in_r2scan_rvv10_g_per_cm3": 3.18, "static_dielectric_constant_in_r2scan": 7.95, "electronic_dielectric_constant_in_r2scan": 2.79, "gap_in_hse06_ev": 5.46, "gap_in_r2scan_ev": 4.36, "cells_found_to_trap_one_hole_stably_with_nothing_added_in_hse06": "6 of 6", "level_of_that_hole_above_valence_edge_in_hse06_ev": {"mean": 0.62, "standard_deviation": 0.25, "sites": 6}, "cells_found_to_trap_one_electron_stably_with_nothing_added_in_hse06": "0 of 6"}, "run_times": ["a batch of r²SCAN relaxations in our DFT code, 48 runs (110 to 111 atoms): 11 to 510 s each on 16 vCPUs (AMD EPYC, Intel Xeon).", "a batch of r²SCAN single points in our DFT code, 6 runs (110 atoms): 9 to 12 s each on 16 vCPUs (AMD EPYC).", "a batch of HSE06 relaxations in our DFT code, 25 runs (110 to 111 atoms): 48 to 649 s each on 16 vCPUs (AMD EPYC).", "a batch of HSE06 single points in our DFT code, 6 runs (110 atoms): 19 to 27 s each on 16 vCPUs (AMD EPYC)."]}